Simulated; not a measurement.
{"formula": "CsSb(PO4)2", "space_group": "P-3", "property": "band gap under pressure", "method": {"name": "r²SCAN, from cells of slightly less and more volume with the shape and atoms relaxed, at 0 K", "program": "dft", "known_error": "In our tests of r²SCAN on nine mostly stiff crystals without moments, the gap's dE/d ln V was on average 1.0 eV from the measured one and its dE/dP 7 meV per GPa, though a soft crystal's error per GPa can be many times that."}, "notes": ["The slopes leave out spin–orbit coupling, which can change them.", "The remaining notes are on the crystal's structure and ground state.", "The gap in r²SCAN is typically 20 to 30% too narrow, by our tests."], "values": {"gap_slope_with_pressure_meV_per_GPa": 51.4, "gap_slope_with_log_volume_eV": -1.59, "least_direct_gap_slope_with_log_volume_eV": -1.93, "hydrostatic_bulk_modulus_GPa": 30.9}, "structure": {"cell": {"a": 4.851, "c": 9.269}, "sites": [["Cs", "1a", 0, 0, 0], ["Sb", "1b", 0, 0, 0.5], ["P", "2d", "1/3", "2/3", 0.3123], ["O", "2d", "1/3", "2/3", 0.1528], ["O", "6g", 0.0551, 0.3498, 0.3745]], "relaxed_in": "r²SCAN", "starting_structure": "a measured one from the Crystallography Open Database"}, "ground_state": {"method": "r²SCAN", "program": "dft", "energy_above_hull_meV_per_atom": 0, "band_gap_eV": 4.1, "band_gap_with_spin_orbit_eV": 4.09, "magnetic_order": "none"}, "notes_on_the_results": {"notes": ["With 2% less and more volume (steps of 0.02 in ln V), and the shape and atoms relaxed, the pressure changes by +0.65 and −0.59 GPa, which is a bulk modulus of 30.9 GPa. Each 1% of volume changes a by 0.19% and c by 0.61%.", "The r²SCAN gap changes by +30 meV when squeezed and by −33 meV when stretched, so dE/d ln V is −1.59 eV and dE/dP is 51.4 meV per GPa.", "The least direct gap changes by +37 meV when squeezed and by −40 meV when stretched, so its dE/d ln V is −1.93 eV and its dE/dP is 62.5 meV per GPa."]}, "run_times": {"this_property": ["r²SCAN relaxation in a fixed cell, 5 runs (12 atoms, 243 k-points): from 9 s (2 steps) to 15 s (5 steps) on 16 vCPUs (AMD EPYC), summing to 61 s.", "r²SCAN single point with band energies, 3 runs (12 atoms, 75 k-points): from 8 s (bands at 38 k-points) to 8 s (bands at 40 k-points) on 4 vCPUs (AMD EPYC), summing to 24 s.", "Together these used 18 vCPU-minutes."]}}